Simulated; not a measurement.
{"fragment": "CH3OH", "formula": "CH4O", "covered_by": "CH2CHCHCH2*, 2 in the cell, or 1.8 a nm²", "face": "Mo(110)", "about": "Part of a network of reactions for the thermal atomic layer deposition of Mo on itself. The slab was cut from the crystal at rev-vdW-DF2's lattice (a = 3.149 Å), and is 6.7 Å thick, with its lowest 50% of atoms held. In rev-vdW-DF2's tests of this slab with Cl, CO and an adatom, a finer k-mesh than the energies' moved an energy of adsorption by up to 0.03 eV (1.5%), a wider cell (where the site was the same) by 0.02 eV (0.8%), and more held layers by 0.02 eV (0.9%), where the percentages are of those energies' mean size. ", "method": "Plane-wave PAW DFT in our DFT code. rev-vdW-DF2 made the structures and vibrations, from starts that learned potentials proposed, and r²SCAN+rVV10, optB88-vdW and RPBE are single points on those structures. optB88-vdW is close kin to rev-vdW-DF2, so their agreement shows little. RPBE has no dispersion, so it binds large fragments too weakly, to the slab and to each other. A star marks what is adsorbed. Energies are electronic, with no zero-point energy unless they say so. PET-MAD ran with D3 dispersion. The slab is Mo64, with its lowest 32 atoms held, in a cell of 1.12 nm² by 25 Å, with a dipole correction. Its k-mesh is 2×2 shifted for structures and 3×3 for energies, which are extrapolated from a Gaussian smearing of 0.2 eV. Each energy had a search for lower electronic states. rev-vdW-DF2's also tested for a magnet, and the other methods have spin only where it found one. In a bond or a structure the slab's atoms are marked (s) and the layer's (l), and z is from the slab's highest atom under the layer alone. Atoms count as bonded within 1.22 times the sum of their covalent radii plus 0.1 Å, and hollows of different stacking aren't told apart. Wavenumbers are with the slab held still, so by the reduced mass the stretch of a bond to one of its atoms is too low, by up to about half where that atom is much the lighter. The layer is held still too, so the stretch of a heavy atom's bond to one of its light atoms can be several times too low. The layer's copies are spectators, and whatever the equation names is added to them. Every structure has that same count, which stay whole on the slab but are arranged anew, and its energy is taken against the layer alone, as its own search arranged it, which needn't be the lowest way. What is added can squeeze the spectators into the rest of a small cell, which can cost more than on a wide face at this coverage. Only a metal atom that is added, bare or in a complex, may bond to spectators, and not if one of its ligands is their like. Any other bond to one counts as another species, and so as another step. Whether such a layer would form, or last at a process's temperature, isn't tested here.", "the_layer_alone_in_rev-vdW-DF2": {"copies_by_their_bonds": {"C to 2 Mo (×4); H to 1 Mo": 1, "C to 1 Mo; C to 2 Mo (×2); C to 3 Mo; H to 1 Mo (×2)": 1}}, "known_errors": ["Against 9 binding energies of H, O and small molecules on Ru, Rh and Ir, derived from measurements, the mean absolute error was 0.33 eV (29% of the mean size) in rev-vdW-DF2, 0.49 (43%) in r²SCAN+rVV10, 0.33 (29%) in optB88-vdW and 0.29 (25%) in RPBE. In rev-vdW-DF2, all of them were too strong. RPBE's error is mostly that of NH₃ and two alkanes, which it binds too weakly or not at all. In rev-vdW-DF2, 7 differences between them of over 0.2 eV (0.61 on average) were 25% off, and 100% had the right sign. So rev-vdW-DF2 missed our pass mark (0.2 eV and 25%, with differences under 50% off and 85% right in sign). Trends between faces are barely tested. No measured case had a halogen, a precursor or a large ligand, or was on Mo or a compound.", "That check is of clean faces. Among spectators only two values were checked, water's binding among O on Ru and CO's barrier to burning among O on Rh (with 0.44 of a layer, against the measured 0.5), and the mean absolute error was 0.18 eV (20% of the mean size) in rev-vdW-DF2, 0.33 (37%) in r²SCAN+rVV10, 0.18 (21%) in optB88-vdW and 0.27 (30%) in RPBE. These are too few for a pass.", "A lower arrangement may exist. A fragment that is no step's reactant has seldom had such a start.", "Of 161 random states and tops on covered faces, a search twice as long from another seed found one lower by over 0.1 eV for 29 (18%), by 1.12 eV at most, and only a higher one for 25. It found one for 1 of the 2 that had none.", "In 14 random cases with no spin in the narrower cells, VASP's r²SCAN+rVV10 gave the saddles' heights over their two ends within 0.008 eV of this program's on average (1.0% of their mean size), and 0.04 eV at worst."], "search": "The learned potential PET-MAD relaxed 72 starts, and then 32 changes to the lowest. Another learned potential relaxed the lowest again. DFT relaxed 5 of the proposed structures.", "reaction": "CH3OH(g) → CH3OH*", "its_energy_eV": {"covered": {"rev-vdW-DF2": -0.72, "r²SCAN+rVV10": -0.83, "optB88-vdW": -0.76, "RPBE": -0.05, "range": "0.78 eV, 132% of their mean size (0.11 eV without RPBE)", "signs": "agree"}, "clean": {"rev-vdW-DF2": -0.84, "r²SCAN+rVV10": -0.96, "optB88-vdW": -0.87, "RPBE": -0.27}}, "rise_from_the_clean_face_eV": {"rev-vdW-DF2": 0.12, "r²SCAN+rVV10": 0.13, "optB88-vdW": 0.11, "RPBE": 0.23, "range": "0.12 eV, 81% of their mean size (0.02 eV without RPBE)", "signs": "agree"}, "in_rev-vdW-DF2": {"bonded": "O to 1 Mo", "bonded_on_the_clean_face": "O to 1 Mo", "bonds_to_the_slab_Å": {"O5–Mo(s)": [2.31]}, "own_bonds_Å": {"C1–H2": 1.1, "C1–H3": 1.1, "C1–H4": 1.1, "C1–O5": 1.45, "O5–H6": 0.99}, "bader_charge_e": -0.06, "bader_charges_e": {"C1": 0.45, "H2": 0.02, "H3": 0.02, "H4": 0.03, "O5": -1.12, "H6": 0.53}, "work_function_eV": {"the_layer_alone": 3.86, "with_it": 3.42}, "wavenumbers_cm-1": "76 92 140 156 176 237 468 956 1030 1124 1264 1403 1432 1443 2928 3002 3040 3319", "to_the_nearest_spectators_Å": ["H4–H(l) 2.39", "O5–H(l) 2.43"], "structure_Å": "C1 0.00 0.00 3.30; H2 0.81 -0.72 3.12; H3 -0.50 -0.20 4.25; H4 0.41 1.02 3.29; O5 -0.97 -0.05 2.23; H6 -1.40 -0.94 2.18; Mo(s) -0.61 0.05 -0.06; H(l) 1.39 2.56 1.76; H(l) -2.49 1.83 2.44"}, "run_times": ["a search for a fragment's layers with the learned potential PET-MAD (114 atoms): 840 s on 16 vCPUs (AMD EPYC).", "anneals by molecular dynamics, and relaxations with a learned potential, and not DFT (84 atoms): 120 s on one shared H100.", "relaxations with a learned potential, and not DFT, 2 runs (84 to 90 atoms): 2 s each on one shared H100.", "rev-vdW-DF2 relaxation of a slab in our DFT code, 9 runs (84 to 90 atoms): 75 to 227 s each on 16 vCPUs (AMD EPYC, Intel Xeon).", "rev-vdW-DF2 single point on a slab in our DFT code, with a search for lower electronic states, 3 runs (84 to 90 atoms): 36 to 686 s each on 16 vCPUs (AMD EPYC, Intel Xeon).", "a search for a fragment's poses with the learned potential PET-MAD (70 atoms): 112 s on 16 vCPUs (AMD EPYC).", "a search for a fragment's poses among spectators with the learned potential PET-MAD (90 atoms): 295 s on 16 vCPUs (AMD EPYC).", "r²SCAN+rVV10 single point on a slab in our DFT code, with a search for lower electronic states, 2 runs (84 to 90 atoms): 217 to 355 s each on 16 vCPUs (AMD EPYC, Intel Xeon).", "optB88-vdW single point on a slab in our DFT code, with a search for lower electronic states, 2 runs (84 to 90 atoms): 72 to 94 s each on 16 vCPUs (AMD EPYC).", "RPBE single point on a slab in our DFT code, with a search for lower electronic states, 2 runs (84 to 90 atoms): 42 to 46 s each on 16 vCPUs (AMD EPYC).", "rev-vdW-DF2 force constants of an adsorbate by finite differences in our DFT code (90 atoms): 633 s on 16 vCPUs (AMD EPYC)."]}